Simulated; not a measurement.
{"material": "amorphous SiO₂/largely crystalline HfO₂ with an oxide layer of 75% P and 25% Ti", "family": "dipole layers between amorphous silica and largely crystalline hafnia", "design": {"dopant": "P", "codopant": "Ti", "share": 25}, "added_cations_1e14_per_cm2": {"P": 5.44, "Ti": 1.81}, "method": "Learned potentials made this structure. NEP89 quenched the two films, and PET-MAD relaxed them, and then, with every mass set to 25 u, melted the middle of the stack at 5000 K, held it at 3200 K for 4.5 ps, cooled it to 1400 K in 9 ps and then to 100 K, and relaxed it. r²SCAN at 500 eV (PAW, Γ point, dipole correction) then relaxed it for up to 12 steps, towards 0.12 eV/Å. Atoms tagged 0 stayed where the potentials put them, and those tagged 2 moved as one body. The undoped stacks' and crystalline oxides' values were calculated beforehand in the DFT code, with the same PAW files. A threshold shift is the vacuum step of a blank, which is the same stack with a layer of HfO₂, less this stack's. Each film's order is measured by the strongest Bragg peak of its outermost 12 cations, which is 1 in a perfect crystal. With only that many atoms, even a glass has a sizeable peak by chance. They are mostly atoms that are held during the melt, so either film can be less ordered nearer the layer. A cell counts only if a chain of bonds to oxygen joins the silica to the hafnia. By our own rule, a bond is within 1.25 times the sum of two covalent radii, or 3.1 Å for Ag, Cd, Hg, Tl, Pb, Bi and Po. This test wasn't applied to the blank's cells, or to those of the check against measurements. In trials with P alone, no chain of bonds joined the silica to the hafnia in 3 of 16 cells. The shift of such a cell is that of two separate faces with the oxide between them, and not of a bonded gate stack.", "check_against_measurements": "This method missed its check: for six elements, differences between mean shifts were 0.32 V off, where 0.25 was allowed and predicting no change gives 0.44. That supports a large change's direction, and not its size. The other quantities are unchecked. No measured shift was compared for P. Measured with Ti alone, in other stacks: about +0.25 V for 1 nm of its oxide (Maeng et al., Applied Physics Letters 96, 082905, 2010).", "limits": "There is no silicon channel, gate metal or fixed charge, and the layer was put at the interface by hand. The potentials have no explicit long-range electrostatics. PET-MAD's energies favour large dipoles more than r²SCAN's do, so it probably exaggerates differences between layers. The slab's free faces can set its gap. The melt's height is fixed by an assumed volume for each oxide, which the added thickness mostly repeats.", "zero_of_the_shifts": "The blank only adds HfO₂ to HfO₂, which should shift nothing, yet its vacuum step lies 0.26 ± 0.05 V from that of the stack with no layer, for an unknown cause. So the zero of these shifts is unsure by about that much, and those from the blank were mostly more negative than the measured ones.", "threshold_shift_of_all_cells_V": {"mean": -0.419, "standard_error": 0.09, "cells": 112, "mean_from_the_stack_with_no_layer": -0.178}, "r2SCAN": {"vacuum_step_hafnia_less_silica_eV": 0.679, "slab_gap_eV": 1.859, "highest_filled_state_shares": {"Si": 0.0, "O": 0.95, "Hf": 0.05, "P": 0.0, "Ti": 0.0}, "lowest_empty_state_shares": {"Si": 0.01, "O": 0.2, "Hf": 0.01, "P": 0.0, "Ti": 0.78}, "threshold_shift_V": -1.076, "largest_force_left_eV_per_angstrom": 0.074, "dopants": {"P": {"effective_coordination_number": 3.89, "oxygen_bond_angstrom": 1.534, "share_of_its_oxygens_on_Si": 0.26, "share_of_its_oxygens_on_Hf": 0.57}, "Ti": {"effective_coordination_number": 4.54, "oxygen_bond_angstrom": 1.909, "share_of_its_oxygens_on_Si": 0.36, "share_of_its_oxygens_on_Hf": 0.55}}, "strongest_Bragg_peak_of_the_outermost": {"Hf": 0.87, "Si": 0.54}, "fewest_bonds_to_cut_to_part_the_films": 6, "Si_O_Si_bridges": 42, "oxygens_on_one_Si": 13, "O_O_bonds": 0}, "structure_from_the_learned_potentials": {"cell_angstrom": [10.5, 10.5, 31.0], "elements": "Si O O Si Si Si Si O O Si Si O Si O O O O O O Si O O Si O O O O Si O Si O Si O O O O O O Si O O O Si O Si O Si Si O Si O Si Si O O Si O O O O O O O Si O Si O O O O O O O O O O Hf O O O O O O Hf Hf O Hf Hf Hf Hf O Hf O O Hf Hf Hf O O O O O O Hf Hf O O O O O O O Hf O O Hf O O O O O Hf O Hf O O O O O O O Hf O Hf O Hf Hf O O O Hf O Hf Hf P O O O P Ti O P O O O O P O O Ti P O O O P O O O O O O", "tags": "111001111100101010001101100110101000101010111000011100101001101101110101111211211211111112111211211121221121112122111221211122121221121121112211111111111111111111111111111", "positions_angstrom": [[8.626, 3.846, 16.818], [4.947, 5.334, 10.025], [0.446, 9.102, 14.664], [3.596, 3.694, 6.636], [5.059, 10.08, 8.456], [7.514, 4.881, 11.969], [2.309, 7.329, 12.522], [9.897, 10.454, 9.698], [8.378, 3.928, 12.938], [10.238, 8.649, 13.286], [6.963, 6.134, 8.223], [6.933, 4.547, 8.514], [9.104, 10.303, 11.09], [4.485, 0.013, 5.246], [5.937, 5.102, 12.347], [4.47, 0.942, 7.76], [9.461, 1.846, 13.726], [0.477, 1.61, 7.903], [4.698, 9.013, 7.308], [1.615, 8.083, 7.095], [3.479, 6.463, 11.741], [10.146, 5.586, 9.438], [4.222, 6.594, 6.589], [10.18, 3.133, 11.111], [6.374, 0.606, 14.398], [10.227, 4.294, 7.245], [6.672, 10.283, 8.622], [3.466, 9.876, 11.282], [1.934, 3.67, 15.861], [5.058, 1.201, 6.243], [8.429, 5.222, 16.081], [3.952, 9.093, 5.844], [7.989, 9.088, 11.045], [4.401, 7.62, 5.308], [2.312, 8.982, 5.886], [0.42, 6.954, 7.022], [0.655, 7.452, 12.672], [8.428, 6.353, 7.521], [4.533, 3.792, 9.687], [5.656, 6.439, 7.331], [10.171, 9.874, 12.219], [4.059, 3.789, 8.184], [3.406, 2.278, 12.04], [3.515, 3.316, 10.826], [7.169, 3.238, 9.374], [4.502, 2.638, 5.792], [7.608, 0.792, 7.724], [0.862, 3.185, 7.72], [8.03, 2.126, 8.595], [7.325, 7.623, 10.917], [8.44, 1.257, 11.5], [0.386, 4.369, 10.277], [9.959, 5.845, 7.762], [2.048, 3.235, 6.62], [8.115, 6.368, 11.642], [10.395, 0.1, 8.157], [7.09, 7.236, 9.379], [1.39, 3.783, 9.147], [3.802, 5.15, 5.988], [4.357, 9.816, 9.907], [2.85, 0.891, 11.427], [8.996, 0.065, 7.294], [1.265, 4.999, 11.509], [4.994, 6.132, 11.448], [0.916, 9.347, 7.896], [9.097, 2.591, 12.256], [5.719, 2.677, 9.787], [5.8, 7.549, 11.487], [6.688, 1.162, 6.408], [2.429, 8.673, 11.43], [2.917, 7.122, 7.504], [7.788, 3.884, 10.695], [10.363, 6.84, 16.627], [5.893, 9.91, 19.796], [0.307, 5.882, 20.78], [6.842, 0.279, 25.754], [7.306, 9.223, 14.804], [8.338, 0.989, 18.96], [8.772, 6.056, 24.114], [1.298, 0.686, 21.644], [2.881, 1.379, 19.194], [10.036, 4.015, 23.373], [5.8, 6.824, 20.098], [7.456, 2.803, 19.391], [8.32, 6.859, 17.238], [9.471, 2.845, 20.776], [9.634, 0.066, 17.767], [4.982, 8.544, 20.889], [0.231, 2.348, 22.342], [5.37, 5.856, 24.624], [9.255, 7.508, 21.961], [5.696, 2.352, 22.832], [7.185, 4.703, 20.345], [3.683, 9.447, 24.582], [7.304, 10.48, 20.976], [10.382, 5.975, 22.872], [7.709, 7.634, 23.408], [3.277, 8.391, 19.67], [4.349, 2.025, 15.294], [4.196, 2.659, 21.488], [6.755, 4.857, 25.598], [1.245, 4.108, 18.192], [0.475, 7.557, 23.878], [5.602, 9.898, 24.564], [2.266, 10.279, 20.129], [6.722, 8.671, 21.902], [7.516, 2.722, 23.664], [6.36, 6.166, 22.977], [5.582, 2.785, 18.952], [3.571, 7.482, 22.139], [2.094, 2.519, 23.499], [7.408, 2.742, 16.844], [2.847, 0.591, 23.327], [6.168, 7.926, 24.734], [8.393, 0.182, 15.927], [2.365, 6.842, 20.593], [3.282, 5.039, 20.538], [6.488, 0.311, 22.947], [4.728, 4.143, 23.601], [0.533, 9.946, 19.093], [3.616, 6.587, 25.126], [3.016, 4.069, 22.496], [1.481, 3.379, 21.045], [9.915, 8.165, 19.989], [8.651, 9.313, 24.025], [9.995, 0.847, 23.469], [0.702, 0.736, 16.469], [9.007, 2.443, 25.704], [1.078, 8.412, 21.206], [1.943, 5.682, 23.092], [4.563, 1.333, 24.151], [0.086, 4.157, 19.818], [6.751, 5.73, 18.065], [8.285, 0.972, 24.585], [7.198, 8.061, 16.297], [10.311, 9.351, 22.809], [8.409, 4.098, 24.799], [3.749, 10.188, 21.71], [9.108, 8.694, 18.1], [6.89, 1.962, 21.129], [2.566, 7.715, 23.882], [1.561, 9.646, 23.63], [0.752, 2.323, 14.864], [3.787, 3.091, 19.486], [1.207, 7.186, 17.219], [2.39, 3.179, 13.014], [8.32, 6.795, 19.473], [3.73, 9.842, 15.206], [6.936, 5.985, 19.568], [7.972, 1.869, 15.22], [0.333, 4.072, 13.73], [2.282, 4.439, 17.105], [1.795, 0.817, 14.177], [9.619, 2.814, 16.027], [4.824, 2.014, 12.811], [3.054, 8.004, 13.846], [1.547, 4.554, 12.984], [9.03, 3.998, 18.397], [4.379, 9.797, 12.675], [1.747, 10.038, 15.45], [4.197, 9.024, 14.023], [2.215, 5.739, 13.602], [3.636, 4.161, 17.677], [9.199, 9.787, 21.006], [5.401, 1.905, 14.293], [5.54, 8.369, 14.258], [2.215, 6.004, 16.82], [6.599, 2.89, 14.366], [1.848, 8.473, 16.804], [1.048, 7.09, 18.77], [8.692, 8.361, 13.723]]}, "structure_after_r2SCAN": {"cell_angstrom": [10.5, 10.5, 31.0], "elements": "Si O O Si Si Si Si O O Si Si O Si O O O O O O Si O O Si O O O O Si O Si O Si O O O O O O Si O O O Si O Si O Si Si O Si O Si Si O O Si O O O O O O O Si O Si O O O O O O O O O O Hf O O O O O O Hf Hf O Hf Hf Hf Hf O Hf O O Hf Hf Hf O O O O O O Hf Hf O O O O O O O Hf O O Hf O O O O O Hf O Hf O O O O O O O Hf O Hf O Hf Hf O O O Hf O Hf Hf P O O O P Ti O P O O O O P O O Ti P O O O P O O O O O O", "tags": "111001111100101010001101100110101000101010111000011100101001101101110101111211211211111112111211211121221121112122111221211122121221121121112211111111111111111111111111111", "positions_angstrom": [[8.994, 4.36, 16.978], [5.016, 5.426, 9.932], [0.98, 9.451, 14.634], [3.596, 3.694, 6.636], [5.059, 10.08, 8.456], [7.557, 4.891, 11.965], [2.586, 7.492, 12.6], [9.919, 10.496, 9.701], [8.358, 3.887, 12.955], [10.588, 8.901, 13.405], [6.963, 6.134, 8.223], [6.933, 4.547, 8.514], [9.246, 10.328, 11.153], [4.485, 0.013, 5.246], [5.966, 5.143, 12.26], [4.47, 0.942, 7.76], [9.761, 2.057, 13.841], [0.477, 1.61, 7.903], [4.698, 9.013, 7.308], [1.615, 8.083, 7.095], [3.534, 6.637, 11.538], [10.177, 5.615, 9.429], [4.222, 6.594, 6.589], [10.275, 3.227, 11.198], [6.625, 0.984, 14.52], [10.227, 4.294, 7.245], [6.672, 10.283, 8.622], [3.675, 10.065, 11.37], [2.186, 4.088, 15.978], [5.058, 1.201, 6.243], [8.768, 5.744, 16.262], [3.952, 9.093, 5.844], [8.159, 9.081, 11.115], [4.401, 7.62, 5.308], [2.312, 8.982, 5.886], [0.42, 6.954, 7.022], [0.933, 7.622, 12.864], [8.428, 6.353, 7.521], [4.582, 3.87, 9.683], [5.656, 6.439, 7.331], [10.42, 9.966, 12.187], [4.059, 3.789, 8.184], [3.569, 2.495, 12.188], [3.638, 3.506, 10.932], [7.203, 3.258, 9.39], [4.502, 2.638, 5.792], [7.608, 0.792, 7.724], [0.862, 3.185, 7.72], [8.03, 2.126, 8.595], [7.441, 7.637, 10.949], [8.605, 1.273, 11.646], [0.443, 4.434, 10.297], [9.959, 5.845, 7.762], [2.048, 3.235, 6.62], [8.2, 6.38, 11.709], [10.395, 0.1, 8.157], [7.172, 7.211, 9.411], [1.39, 3.783, 9.147], [3.802, 5.15, 5.988], [4.389, 9.878, 9.914], [3.111, 1.088, 11.54], [8.996, 0.065, 7.294], [1.332, 5.15, 11.479], [5.053, 6.219, 11.366], [0.916, 9.347, 7.896], [9.263, 2.622, 12.367], [5.745, 2.725, 9.818], [5.904, 7.609, 11.488], [6.688, 1.162, 6.408], [2.603, 8.926, 11.652], [2.917, 7.122, 7.504], [7.871, 3.946, 10.663], [10.728, 7.303, 16.856], [6.375, 10.444, 19.997], [0.761, 6.413, 20.974], [7.315, 0.809, 25.946], [7.664, 9.676, 15.004], [8.784, 1.513, 19.153], [9.244, 6.586, 24.306], [1.768, 1.223, 21.835], [3.325, 1.893, 19.408], [10.509, 4.545, 23.565], [6.251, 7.332, 20.341], [7.894, 3.324, 19.606], [8.68, 7.372, 17.443], [9.927, 3.384, 20.972], [10.04, 0.55, 17.959], [5.445, 9.091, 21.089], [0.7, 2.88, 22.541], [5.842, 6.386, 24.816], [9.732, 8.039, 22.156], [6.16, 2.891, 23.029], [7.677, 5.221, 20.576], [4.155, 9.977, 24.774], [7.78, 11.003, 21.186], [10.852, 6.5, 23.078], [8.181, 8.164, 23.6], [3.751, 8.911, 19.856], [4.505, 2.124, 15.565], [4.65, 3.194, 21.678], [7.227, 5.387, 25.79], [1.642, 4.545, 18.356], [0.947, 8.086, 24.07], [6.075, 10.428, 24.756], [2.706, 10.788, 20.325], [7.189, 9.201, 22.094], [7.988, 3.252, 23.857], [6.837, 6.691, 23.168], [6.015, 3.367, 19.175], [4.031, 8.014, 22.324], [2.566, 3.049, 23.691], [7.757, 3.267, 17.056], [3.319, 1.12, 23.519], [6.64, 8.456, 24.926], [8.638, 0.703, 16.138], [2.838, 7.365, 20.778], [3.736, 5.562, 20.69], [6.96, 0.841, 23.139], [5.2, 4.672, 23.793], [0.974, 10.487, 19.241], [4.088, 7.117, 25.318], [3.488, 4.593, 22.701], [1.936, 3.926, 21.23], [10.366, 8.668, 20.188], [9.123, 9.843, 24.218], [10.467, 1.377, 23.661], [0.983, 1.171, 16.517], [9.479, 2.973, 25.896], [1.547, 8.953, 21.362], [2.415, 6.212, 23.284], [5.035, 1.863, 24.343], [0.531, 4.689, 20.014], [7.156, 6.229, 18.309], [8.757, 1.501, 24.777], [7.524, 8.585, 16.534], [10.786, 9.878, 23.009], [8.881, 4.628, 24.991], [4.211, 10.715, 21.889], [9.516, 9.194, 18.292], [7.347, 2.485, 21.326], [3.038, 8.244, 24.074], [2.033, 10.176, 23.822], [1.021, 2.701, 14.962], [4.204, 3.626, 19.671], [1.605, 7.628, 17.384], [2.447, 3.395, 13.058], [8.756, 7.309, 19.67], [4.008, 9.998, 15.09], [7.381, 6.494, 19.807], [8.176, 2.358, 15.442], [0.456, 4.435, 13.788], [2.628, 4.842, 17.214], [2.147, 1.23, 14.274], [9.866, 3.319, 16.052], [4.939, 2.337, 13.066], [3.677, 7.966, 13.779], [1.655, 4.794, 12.966], [9.47, 4.488, 18.537], [4.741, 9.961, 12.631], [2.139, 10.454, 15.522], [4.608, 9.172, 13.979], [2.498, 5.898, 13.522], [3.998, 4.54, 17.736], [9.676, 10.305, 21.188], [5.551, 2.187, 14.55], [6.018, 8.723, 14.289], [2.567, 6.421, 16.932], [6.628, 3.285, 14.726], [2.222, 8.912, 16.919], [1.522, 7.562, 18.938], [9.084, 8.749, 14.012]]}, "notes_on_the_results": {"note": "This is one small cell. Its step scatters from cell to cell by 0.6 to 1.2 V, depending on the layer, so only the mean of many is a prediction. A state's shares are as the DFT code divides it among the atoms, and another division would give other shares. In 32 of the 112 cells in the mean, cutting 3 bonds or fewer would part the two films. The other 80 have a mean shift of −0.44 ± 0.11 V."}, "run_times": ["melt and quench of 2 cells with the learned potential PET-MAD, 64 runs (171 atoms): 2,286 to 6,537 s each on 4 vCPUs (AMD EPYC, Intel Xeon).", "r²SCAN relaxation, 127 runs (171 atoms): 95 to 1,172 s each on 16 vCPUs (AMD EPYC, Intel Xeon).", "HSE06 single point, 3 runs (171 atoms): 509 to 821 s each on 16 vCPUs (AMD EPYC, Intel Xeon)."]}